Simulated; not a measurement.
{"series": "Crystals in P-62m with 3 In, 3 Lu and 1+2 X in the primitive cell: Hall coefficients", "what_changes": "the element X, and at times its site or the structure's type", "about": "These values are gathered from the members' own records, and the series may have further members that aren't given here. A pair of members is compared in the methods that have both. The methods disagree on it if two put it in opposite orders, each by more than any stated margin, and it's otherwise too close to tell if one is within that margin. Signs are counted likewise. A percentage is null where the mean size is within the margin. Agreement between methods doesn't show that they're right.", "quantities": [{"quantity": "the mean weak-field Hall coefficient at 295 K, for equal mean free paths, in 1e-10 m³/C", "methods_and_checks": ["Plane-wave PAW DFT, on perfect crystals at zero pressure, some of which may really be disordered, or stable only at another pressure or temperature. The main method is r²SCAN. Every method takes the main one's 0 K lattice. The transport is semiclassical, and the scattering isn't calculated: all states are assumed to have equal paths. The mean is a third of the Hall tensor's trace, and is negative for electrons. Our Hall coefficients missed their lab check, which was fixed beforehand for equal paths. In 15 nonmagnetic compounds at room temperature, two of them silicides and none an aluminide, the main method's differed from the measured ones by a median 59%, with one sign wrong, and 5 of 14 elements' signs were wrong too. For equal times the compounds' differed by 57%, with no sign wrong. With the phonons' own scattering they differed by 39%, with no sign wrong, in the 14 that gave a value. Most of the measurements are of films or were read off figures, and three doubtful ones were left out. Other studies of three of our worst misses, which we looked for only afterwards, differ from those used by up to tenfold and lie nearer to ours, so these figures may overstate our errors up to twofold."], "members": [{"member": "LuPdIn (P-62m)", "note": "In HSE06 the program warned of a possible lower state, with a gap or unpaired spins, though true metals can get that warning too. None was searched for. The mean Hall coefficient's sign depends on the scattering: r²SCAN's for equal paths is the opposite of that for equal times, and so may be wrong. In r²SCAN its bands' parts of the mean Hall coefficient for equal paths nearly cancel, so unequal scattering could change even its sign. In r²SCAN its ρλ differs 2.5-fold between directions, so a polycrystal's Hall coefficient can lie far from this mean.", "r²SCAN": -0.725, "PBEsol": -0.466, "LAK": -0.579, "HSE06": -0.544, "r²SCAN with spin–orbit coupling": -1.02}, {"member": "LuPtIn (P-62m)", "note": "In HSE06 the program warned of a possible lower state, with a gap or unpaired spins, though true metals can get that warning too. None was searched for. In r²SCAN its ρλ differs 2.3-fold between directions, so a polycrystal's Hall coefficient can lie far from this mean.", "r²SCAN": 3.73, "PBEsol": 4.78, "LAK": 3.16, "HSE06": 2.05, "r²SCAN with spin–orbit coupling": 3.1}, {"member": "LuAuIn (P-62m)", "note": "In HSE06 the program warned of a possible lower state, with a gap or unpaired spins, though true metals can get that warning too. None was searched for. In r²SCAN its ρλ differs 6-fold between directions, so a polycrystal's Hall coefficient can lie far from this mean.", "r²SCAN": 18.9, "PBEsol": 17.7, "LAK": 19.5, "HSE06": 20.5, "r²SCAN with spin–orbit coupling": 21.1}], "agreement": {"margin": 0.05, "all methods": {"on_each_member's_sign": {"agree": 3, "disagree": 0}, "on_each_pair's_order": {"agree": 3, "disagree": 0}}, "PBEsol against r²SCAN": {"on_each_member's_sign": {"agree": 3, "disagree": 0}, "on_each_pair's_order": {"agree": 3, "disagree": 0}, "mean_difference": 0.0363, "mean_absolute_difference_as_percent_of_the_mean_size": 10.7, "mean_absolute_difference_in_changes_between_members_as_percent_of_their_mean_size": 11.5}, "LAK against r²SCAN": {"on_each_member's_sign": {"agree": 3, "disagree": 0}, "on_each_pair's_order": {"agree": 3, "disagree": 0}, "mean_difference": 0.0587, "mean_absolute_difference_as_percent_of_the_mean_size": 5.6, "mean_absolute_difference_in_changes_between_members_as_percent_of_their_mean_size": 6.0}, "HSE06 against r²SCAN": {"on_each_member's_sign": {"agree": 3, "disagree": 0}, "on_each_pair's_order": {"agree": 3, "disagree": 0}, "mean_difference": 0.0337, "mean_absolute_difference_as_percent_of_the_mean_size": 14.8, "mean_absolute_difference_in_changes_between_members_as_percent_of_their_mean_size": 16.7}, "r²SCAN with spin–orbit coupling against r²SCAN": {"on_each_member's_sign": {"agree": 3, "disagree": 0}, "on_each_pair's_order": {"agree": 3, "disagree": 0}, "mean_difference": 0.425, "mean_absolute_difference_as_percent_of_the_mean_size": 13.4, "mean_absolute_difference_in_changes_between_members_as_percent_of_their_mean_size": 14.4}}}, {"quantity": "the mean weak-field Hall coefficient at 295 K, for equal relaxation times, in 1e-10 m³/C", "methods_and_checks": ["Plane-wave PAW DFT, on perfect crystals at zero pressure, some of which may really be disordered, or stable only at another pressure or temperature. The main method is r²SCAN. Every method takes the main one's 0 K lattice. The transport is semiclassical, and the scattering isn't calculated: all states are assumed to have equal times. The mean is a third of the Hall tensor's trace, and is negative for electrons. Our Hall coefficients missed their lab check, which was fixed beforehand for equal paths. In 15 nonmagnetic compounds at room temperature, two of them silicides and none an aluminide, the main method's differed from the measured ones by a median 59%, with one sign wrong, and 5 of 14 elements' signs were wrong too. For equal times the compounds' differed by 57%, with no sign wrong. With the phonons' own scattering they differed by 39%, with no sign wrong, in the 14 that gave a value. Most of the measurements are of films or were read off figures, and three doubtful ones were left out. Other studies of three of our worst misses, which we looked for only afterwards, differ from those used by up to tenfold and lie nearer to ours, so these figures may overstate our errors up to twofold."], "members": [{"member": "LuPdIn (P-62m)", "note": "In HSE06 the program warned of a possible lower state, with a gap or unpaired spins, though true metals can get that warning too. None was searched for. The mean Hall coefficient's sign depends on the scattering: r²SCAN's for equal paths is the opposite of that for equal times, and so may be wrong. In r²SCAN its bands' parts of the mean Hall coefficient for equal paths nearly cancel, so unequal scattering could change even its sign. In r²SCAN its ρλ differs 2.5-fold between directions, so a polycrystal's Hall coefficient can lie far from this mean.", "r²SCAN": 2.92, "PBEsol": 3.07, "LAK": 2.71, "HSE06": 2.71, "r²SCAN with spin–orbit coupling": 3.26}, {"member": "LuPtIn (P-62m)", "note": "In HSE06 the program warned of a possible lower state, with a gap or unpaired spins, though true metals can get that warning too. None was searched for. In r²SCAN its ρλ differs 2.3-fold between directions, so a polycrystal's Hall coefficient can lie far from this mean.", "r²SCAN": 7.23, "PBEsol": 8.12, "LAK": 6.65, "HSE06": 5.42, "r²SCAN with spin–orbit coupling": 8.36}, {"member": "LuAuIn (P-62m)", "note": "In HSE06 the program warned of a possible lower state, with a gap or unpaired spins, though true metals can get that warning too. None was searched for. In r²SCAN its ρλ differs 6-fold between directions, so a polycrystal's Hall coefficient can lie far from this mean.", "r²SCAN": 27.7, "PBEsol": 26.3, "LAK": 28.0, "HSE06": 28.1, "r²SCAN with spin–orbit coupling": 18.4}], "agreement": {"margin": 0.05, "all methods": {"on_each_member's_sign": {"agree": 3, "disagree": 0}, "on_each_pair's_order": {"agree": 3, "disagree": 0}}, "PBEsol against r²SCAN": {"on_each_member's_sign": {"agree": 3, "disagree": 0}, "on_each_pair's_order": {"agree": 3, "disagree": 0}, "mean_difference": -0.12, "mean_absolute_difference_as_percent_of_the_mean_size": 6.4, "mean_absolute_difference_in_changes_between_members_as_percent_of_their_mean_size": 9.2}, "LAK against r²SCAN": {"on_each_member's_sign": {"agree": 3, "disagree": 0}, "on_each_pair's_order": {"agree": 3, "disagree": 0}, "mean_difference": -0.163, "mean_absolute_difference_as_percent_of_the_mean_size": 2.9, "mean_absolute_difference_in_changes_between_members_as_percent_of_their_mean_size": 3.6}, "HSE06 against r²SCAN": {"on_each_member's_sign": {"agree": 3, "disagree": 0}, "on_each_pair's_order": {"agree": 3, "disagree": 0}, "mean_difference": -0.54, "mean_absolute_difference_as_percent_of_the_mean_size": 6.4, "mean_absolute_difference_in_changes_between_members_as_percent_of_their_mean_size": 8.9}, "r²SCAN with spin–orbit coupling against r²SCAN": {"on_each_member's_sign": {"agree": 3, "disagree": 0}, "on_each_pair's_order": {"agree": 3, "disagree": 0}, "mean_difference": -2.61, "mean_absolute_difference_as_percent_of_the_mean_size": 28.5, "mean_absolute_difference_in_changes_between_members_as_percent_of_their_mean_size": 42.1}}}, {"quantity": "the transverse magnetoresistance at 295 K, in 10 T and for a path of 10 nm, in %", "methods_and_checks": ["Plane-wave PAW DFT, on perfect crystals at zero pressure, some of which may really be disordered, or stable only at another pressure or temperature. The main method is r²SCAN. Every method takes the main one's 0 K lattice. The transport is semiclassical, and the scattering isn't calculated: all states are assumed to have equal paths. It's a mean over three axes at right angles, and has no lab check."], "members": [{"member": "LuPdIn (P-62m)", "note": "In HSE06 the program warned of a possible lower state, with a gap or unpaired spins, though true metals can get that warning too. None was searched for.", "r²SCAN": 2.4, "PBEsol": 2.5, "LAK": 2.3, "HSE06": 2.4, "r²SCAN with spin–orbit coupling": 2.2}, {"member": "LuPtIn (P-62m)", "note": "In HSE06 the program warned of a possible lower state, with a gap or unpaired spins, though true metals can get that warning too. None was searched for.", "r²SCAN": 3.1, "PBEsol": 3.1, "LAK": 3.1, "HSE06": 3.0, "r²SCAN with spin–orbit coupling": 2.6}, {"member": "LuAuIn (P-62m)", "note": "In HSE06 the program warned of a possible lower state, with a gap or unpaired spins, though true metals can get that warning too. None was searched for.", "r²SCAN": 1.4, "PBEsol": 1.4, "LAK": 1.5, "HSE06": 1.5, "r²SCAN with spin–orbit coupling": 1.6}], "agreement": {"margin": 0.01, "all methods": {"on_each_member's_sign": {"agree": 3, "disagree": 0}, "on_each_pair's_order": {"agree": 3, "disagree": 0}}, "PBEsol against r²SCAN": {"on_each_member's_sign": {"agree": 3, "disagree": 0}, "on_each_pair's_order": {"agree": 3, "disagree": 0}, "mean_difference": 0.0333, "mean_absolute_difference_as_percent_of_the_mean_size": 1.4, "mean_absolute_difference_in_changes_between_members_as_percent_of_their_mean_size": 5.9}, "LAK against r²SCAN": {"on_each_member's_sign": {"agree": 3, "disagree": 0}, "on_each_pair's_order": {"agree": 3, "disagree": 0}, "mean_difference": 0.0, "mean_absolute_difference_as_percent_of_the_mean_size": 2.9, "mean_absolute_difference_in_changes_between_members_as_percent_of_their_mean_size": 11.8}, "HSE06 against r²SCAN": {"on_each_member's_sign": {"agree": 3, "disagree": 0}, "on_each_pair's_order": {"agree": 3, "disagree": 0}, "mean_difference": 0.0, "mean_absolute_difference_as_percent_of_the_mean_size": 2.9, "mean_absolute_difference_in_changes_between_members_as_percent_of_their_mean_size": 11.8}, "r²SCAN with spin–orbit coupling against r²SCAN": {"on_each_member's_sign": {"agree": 3, "disagree": 0}, "on_each_pair's_order": {"agree": 3, "disagree": 0}, "mean_difference": -0.167, "mean_absolute_difference_as_percent_of_the_mean_size": 13.0, "mean_absolute_difference_in_changes_between_members_as_percent_of_their_mean_size": 41.2}}}]}